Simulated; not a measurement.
{"formula": "LaAu2Zn3", "space_group": "P6/mmm", "property": "Mössbauer parameters", "of": {"nucleus": "197Au"}, "method": {"name": "r²SCAN", "program": "dft", "known_error": "Those of linear gold(I) were 11 to 38% too small, and those of square-planar gold(III) up to 1.9 mm/s off, most of all where the measured one is near zero."}, "notes": ["Spin–orbit coupling is left out, which can move the gradients at and beside Au. In our tests it moved some heavy elements' by next to nothing, and Bi's in Bi₂Se₃ by over half.", "The line was fitted to shifts from −1.47 to +2.45 mm/s, so one outside that range may be further off."], "structure": {"cell": {"a": 5.478, "c": 4.424}, "sites": [["La", "1a", 0, 0, 0], ["Au", "2c", "1/3", "2/3", 0], ["Zn", "3g", 0.5, 0, 0.5]], "relaxed_in": "r²SCAN", "starting_structure": "a calculated one from the Open Quantum Materials Database"}, "values": {"sites": {"Au": {"isomer_shift_mm_per_s": null, "quadrupole_splitting_mm_per_s": -1.81, "Vzz_1e21_V_per_m2": -17.0, "asymmetry": 0, "Vzz_axis": "along c"}}}, "ground_state": {"method": "r²SCAN", "program": "dft", "energy_above_hull_meV_per_atom": 5, "magnetic_order": "none"}, "notes_on_the_results": {"notes": ["The parameters are for atoms at rest. Velocities are for the γ ray of 77.3 keV. The splitting has the sign of eQVzz, for the ground level's tabulated quadrupole moment Q of +547 mb (Stone, IAEA, INDC(NDS)-0833, 2021).", "At Au the isomer shift comes out as +3.95 mm/s.", "By Löwdin's projections in the DFT code, Au's d orbitals hold 9.69 electrons, and dxy + dx²−y² − (dxz + dyz)/2 − dz² is −0.01, with z along the axis of Vzz. These counts move charge from anions to cations, so they compare only between sites with like neighbours, and to about 0.03 electron. A positive imbalance makes Vzz more positive, but uneven p orbitals, which aren't counted, often outweigh it.", "The isomer shift is against a source in Pt, from the density at the nucleus by a straight line that is fitted to the measured shifts of 12 sites. It misses those by nearly a fifth of their range, so the shift isn't given as a value."]}, "run_times": {"this_property": ["r²SCAN single point with electric field gradients (6 atoms, 4,275 k-points): 59 s on 4 vCPUs (Intel Xeon).", "r²SCAN single point with electric field gradients on a coarser k-mesh as a check (6 atoms, 2,160 k-points): 12 s on 4 vCPUs (Intel Xeon).", "r²SCAN single point (6 atoms, 891 k-points): 14 s on 4 vCPUs (AMD EPYC).", "Together these used 5.7 vCPU-minutes."]}}